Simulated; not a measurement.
{"formula": "BaTiPdAs2", "space_group": "I-4m2", "property": "relaxed structure and formation energy", "method": {"name": "r²SCAN", "program": "dft", "known_error": "On compounds other than oxides and halides in our tests, it missed measured formation enthalpies by 0.06 eV per atom and volumes by 1.6% on average. Its competing phases and elements may have used one too. Put on one zero, their energies agreed within 0.13 meV per atom in nine of ten, but about one magnetic run in fifty ended in another state."}, "notes": ["A learned potential took the relaxation's first steps, and DFT finished it. No distortion of lower symmetry was looked for, except any that an order of spins or orbitals brings, so the crystal may be unstable against one.", "The hull is built from a list of measured and predicted phases of these elements, in the same method. Most of those were relaxed by a learned potential and then loosely by DFT, which in a few left the potential's cell as it was.", "In our tests the cohesive energies of 22 transition metals missed by 0.4 eV per atom on average, and a compound carries its elements' errors in proportion.", "Our list of phases has no other structure of this formula, so none was compared."], "caution": "Some of these results are doubtful; see the notes after them.", "structure": {"cell": {"a": 4.142, "c": 13.435}, "sites": [["Ba", "2a", 0, 0, 0], ["Ti", "2c", 0, 0.5, 0.25], ["Pd", "2d", 0, 0.5, 0.75], ["As", "4e", 0, 0, 0.3595]], "relaxed_in": "r²SCAN", "before_relaxation": {"source": "a calculated one from the Alexandria database", "space_group": "I-4m2", "cell": {"a": 4.185, "c": 13.338}, "sites": [["Ba", "2a", 0, 0, 0], ["Ti", "2c", 0, 0.5, 0.25], ["Pd", "2d", 0, 0.5, 0.75], ["As", "4e", 0, 0, 0.3604]]}}, "values": {"formation_energy_eV_per_atom": -1.126, "energy_above_hull_meV_per_atom": 0, "cohesive_energy_eV_per_atom": 4.44, "band_gap_eV": 0.07, "gap_is_direct": false, "least_direct_gap_eV": 0.16, "density_g_per_cm3": 6.36, "volume_Å3_per_atom": 23.05, "magnetic_order": "none", "dimensions_of_bonding": 3, "is_polar": false, "nearest_neighbours_Å": {"Pd–As": 2.54, "Ti–As": 2.54, "Ba–As": 3.48}, "neighbours": {"Ba": "8 As at 3.48 Å [BaAs₈ cube]", "Ti": "4 As at 2.54 Å and 4 Pd at 2.93 Å [TiAs₄ tetrahedron]", "Pd": "4 As at 2.54 Å and 4 Ti at 2.93 Å [PdAs₄ tetrahedron]", "As": "2 Ti at 2.54 Å, 2 Pd at 2.54 Å and 4 Ba at 3.48 Å"}, "shortest_distances_of_other_pairs_Å": {"Ba–Ti": 3.95, "Ba–Pd": 3.95}, "lowest_mixture_of_other_formulas": [{"formula": "BaPdAs", "space_group": "P-6m2", "share_of_atoms": 0.6, "formation_energy_eV_per_atom": -1.069, "structure_is_from": "the Materials Project"}, {"formula": "TiAs", "space_group": "P6_3/mmc", "share_of_atoms": 0.4, "formation_energy_eV_per_atom": -1.06, "structure_is_from": "the Materials Project"}], "energy_above_that_mixture_meV_per_atom": -61}, "notes_on_the_results": {"notes": ["With a gap as narrow as this crystal's, r²SCAN can put the wrong valley lowest, as it does in Ge.", "Through its 8 As, Ba shares faces with 4 Ba, edges with 4 Ba, 4 Ti and 4 Pd, and corners with 8 Ti and 8 Pd. Through its 4 As, Ti shares edges with 4 Ba and 4 Pd, and corners with 8 Ba and 4 Ti (Ti–As–Ti 109°). Through its 4 As, Pd shares edges with 4 Ba and 4 Ti, and corners with 8 Ba and 4 Pd (Pd–As–Pd 109°).", "The formation energy is relative to bcc Ba, ω-Ti (lower in r²SCAN than its usual form), fcc Pd (ferromagnetic in r²SCAN, unlike the real metal; the moments lower that metal by about 10 meV per Pd atom) and black As (not its usual form).", "The relaxed crystal is itself among the listed phases, one from Alexandria.", "No lower state came from starting with parallel or opposed spins.", "The band gap is indirect, from Γ to a point near k = (0.37, 0.37, 0). The least direct gap lies at Γ. Here k is in the reciprocal axes of the conventional cell.", "In r²SCAN, a gap as narrow as this crystal's is often half the real one, or less."]}, "run_times": {"relaxation_and_ground_state": ["The learned potential PET-MAD, first guess at the structure, which DFT may not use (5 atoms): 10 s on 4 vCPUs (AMD EPYC).", "r²SCAN single point, 8 runs: from 12 s (5 atoms, 72 k-points, spin-polarised) to 40 s (10 atoms, 144 k-points, spin-polarised, light settings) on 4 vCPUs (AMD EPYC), summing to 2.7 min.", "r²SCAN single point (10 atoms, 144 k-points, spin-polarised, light settings): 17 s on 16 vCPUs (AMD EPYC).", "r²SCAN relaxation (5 atoms, 400 k-points, 5 steps): 22 s on 4 vCPUs (AMD EPYC).", "r²SCAN single point with band energies, 2 runs (5 atoms, 400 k-points): 15 s (bands at 16 k-points) and 35 s (bands at 185 k-points) on 4 vCPUs (AMD EPYC).", "Together these used 21 vCPU-minutes."]}}